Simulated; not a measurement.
{"material": "amorphous SiO₂/largely crystalline HfO₂ with an oxide layer of 75% Ge and 25% Ca", "family": "dipole layers between amorphous silica and largely crystalline hafnia", "design": {"dopant": "Ge", "codopant": "Ca", "share": 25}, "added_cations_1e14_per_cm2": {"Ca": 1.81, "Ge": 5.44}, "method": "Learned potentials made this structure. NEP89 quenched the two films, and PET-MAD relaxed them, and then, with every mass set to 25 u, melted the middle of the stack at 5000 K, held it at 3200 K for 4.5 ps, cooled it to 1400 K in 9 ps and then to 100 K, and relaxed it. r²SCAN at 500 eV (PAW, Γ point, dipole correction) then relaxed it for up to 12 steps, towards 0.12 eV/Å. Atoms tagged 0 stayed where the potentials put them, and those tagged 2 moved as one body. The undoped stacks' and crystalline oxides' values were calculated beforehand in the DFT code, with the same PAW files. A threshold shift is the vacuum step of a blank, which is the same stack with a layer of HfO₂, less this stack's.", "check_against_measurements": "This method missed its check: for six elements, differences between mean shifts were 0.32 V off, where 0.25 was allowed and predicting no change gives 0.44. That supports a large change's direction, and not its size. The other quantities are unchecked. No measured shift was compared for Ca. No measured shift was compared for Ge.", "limits": "There is no silicon channel, gate metal or fixed charge, and the layer was put at the interface by hand. The potentials have no explicit long-range electrostatics. PET-MAD's energies favour large dipoles more than r²SCAN's do, so it probably exaggerates differences between layers. The slab's free faces can set its gap. The melt's height is fixed by an assumed volume for each oxide, which the added thickness mostly repeats.", "note": "This is one small glass. Its step scatters from glass to glass by 0.6 to 1.2 V, depending on the layer, so only the mean of many is a prediction. A state's shares are as the DFT code divides it among the atoms, and another division would give other shares.", "zero_of_the_shifts": "The blank only adds HfO₂ to HfO₂, which should shift nothing, yet its vacuum step lies 0.26 ± 0.05 V from that of the stack with no layer, for an unknown cause. So the zero of these shifts is unsure by about that much, and those from the blank were mostly more negative than the measured ones. This layer's mean shift is negative from the blank and positive from the stack with no layer, so the calculation doesn't show which way it moves a threshold.", "threshold_shift_of_all_cells_V": {"mean": -0.26, "standard_error": 0.087, "cells": 128, "mean_from_the_stack_with_no_layer": 0.005}, "r2SCAN": {"vacuum_step_hafnia_less_silica_eV": -0.311, "slab_gap_eV": 3.809, "highest_filled_state_shares": {"O": 0.95, "Si": 0.0, "Hf": 0.05, "Ge": 0.0, "Ca": 0.0}, "lowest_empty_state_shares": {"O": 0.59, "Si": 0.03, "Hf": 0.13, "Ge": 0.23, "Ca": 0.02}, "threshold_shift_V": -1.551, "largest_force_left_eV_per_angstrom": 0.088, "dopants": {"Ca": {"effective_coordination_number": 4.52, "oxygen_bond_angstrom": 2.323, "share_of_its_oxygens_on_Si": 0.33, "share_of_its_oxygens_on_Hf": 0.78}, "Ge": {"effective_coordination_number": 4.4, "oxygen_bond_angstrom": 1.792, "share_of_its_oxygens_on_Si": 0.05, "share_of_its_oxygens_on_Hf": 0.81}}, "Si_O_Si_bridges": 47, "oxygens_on_one_Si": 3, "O_O_bonds": 0}, "structure_from_the_learned_potentials": {"cell_angstrom": [10.5, 10.5, 29.0], "elements": "O O O O Si O Si O O O O O Si O O Si Si Si O Si Si O O O Si O Si O O Si O O O Si O O O O O Si Si O O Si O O O O O Si Si O O O O O O Si Si O Si O O O Si Si O O Si O O Si O Hf Hf O O O O O O O O O O O O Hf O O Hf Hf O O O Hf Hf O O Hf O Hf Hf O Hf Hf Hf Hf O O Hf O Hf O O O O O O O O O O Hf O O O O Hf Hf Hf Hf O O O O Hf O Hf O O Hf O O Ge Ge O O O Ge O Ge O O Ge Ca O O Ge O O O Ca O O O", "tags": "0100111100100001010001101111000100100000111011001000101111110001101011012121122222111221122212221112111211211122221211112111212221121222222121111111111111111111111111", "positions_angstrom": [[7.958, 3.794, 7.627], [6.146, 8.709, 10.047], [5.118, 6.359, 5.327], [9.864, 5.05, 6.076], [2.994, 9.552, 9.621], [0.94, 2.767, 9.853], [3.243, 3.917, 11.022], [4.528, 9.368, 13.094], [9.252, 0.925, 7.779], [0.346, 1.408, 5.646], [6.505, 0.648, 14.257], [6.62, 9.999, 7.641], [1.799, 3.466, 8.59], [5.679, 4.941, 7.416], [5.818, 0.955, 5.468], [10.092, 7.608, 12.125], [1.825, 1.175, 6.323], [5.249, 9.034, 11.493], [1.164, 7.209, 6.534], [4.845, 2.131, 6.019], [5.746, 4.946, 5.783], [6.402, 3.778, 9.674], [6.841, 2.504, 11.869], [1.703, 10.051, 6.329], [1.578, 1.667, 10.9], [0.614, 6.626, 12.873], [7.298, 6.734, 11.604], [7.032, 5.135, 11.958], [5.318, 7.782, 7.657], [0.31, 5.913, 7.108], [3.46, 8.271, 5.982], [2.798, 2.472, 11.613], [8.858, 8.914, 8.808], [5.643, 9.071, 8.59], [3.659, 8.711, 10.892], [2.117, 8.838, 8.407], [7.311, 4.863, 5.318], [4.976, 3.59, 5.267], [1.847, 2.175, 7.611], [2.095, 8.552, 6.809], [9.173, 7.42, 9.353], [10.41, 9.163, 12.5], [7.65, 0.83, 9.816], [9.296, 1.217, 6.149], [8.541, 7.284, 12.496], [3.19, 3.882, 9.38], [4.357, 10.012, 8.908], [9.771, 6.56, 8.134], [7.857, 6.73, 10.055], [6.4, 3.652, 8.1], [5.002, 7.804, 6.057], [8.697, 2.614, 5.573], [10.302, 7.468, 10.522], [8.28, 0.032, 5.6], [10.057, 0.082, 10.205], [8.469, 0.477, 12.251], [2.294, 5.112, 11.56], [8.879, 0.034, 9.069], [7.18, 0.958, 11.373], [0.383, 3.897, 13.009], [6.719, 10.214, 6.004], [3.318, 1.574, 5.745], [5.481, 2.404, 7.529], [0.577, 1.23, 12.173], [9.966, 0.06, 11.823], [8.514, 4.124, 6.131], [2.186, 0.332, 10.205], [6.064, 8.851, 5.379], [6.287, 3.888, 11.235], [4.735, 4.142, 11.656], [1.253, 4.799, 7.84], [1.352, 5.165, 12.924], [6.387, 2.396, 21.909], [6.275, 6.698, 16.325], [7.851, 2.393, 23.302], [7.974, 4.336, 19.912], [6.972, 2.259, 18.906], [1.133, 5.896, 21.913], [1.134, 9.4, 21.909], [1.136, 2.399, 21.919], [9.109, 9.409, 21.712], [3.898, 7.65, 23.668], [2.662, 8.148, 18.729], [5.163, 8.466, 15.448], [0.132, 3.918, 15.792], [6.704, 4.141, 23.731], [3.861, 9.41, 21.713], [0.721, 9.546, 19.036], [2.548, 4.023, 19.649], [3.896, 4.148, 23.679], [5.274, 7.644, 22.203], [7.856, 5.893, 23.301], [4.555, 1.855, 17.822], [1.459, 7.648, 23.721], [9.112, 2.397, 21.72], [5.268, 0.646, 22.201], [3.617, 5.901, 19.308], [2.444, 0.294, 19.688], [4.6, 6.213, 17.548], [0.018, 0.649, 22.204], [4.973, 0.766, 20.035], [0.899, 3.978, 18.202], [4.016, 9.312, 19.697], [6.709, 7.644, 23.727], [9.24, 6.13, 19.644], [3.179, 8.976, 16.761], [7.856, 9.398, 23.298], [3.331, 2.095, 19.538], [9.555, 9.337, 18.077], [10.276, 0.762, 19.972], [2.606, 5.896, 23.298], [6.383, 9.395, 21.913], [2.604, 2.397, 23.307], [9.144, 4.148, 23.675], [10.421, 3.983, 20.025], [1.452, 0.646, 23.73], [2.182, 5.465, 17.687], [4.812, 7.5, 20.092], [7.34, 8.191, 16.918], [7.8, 7.374, 19.392], [9.143, 0.645, 23.676], [9.563, 2.867, 17.826], [2.158, 2.387, 17.69], [0.334, 2.481, 14.456], [6.701, 0.646, 23.727], [0.098, 7.628, 20.028], [3.894, 0.649, 23.675], [1.455, 4.15, 23.733], [0.021, 7.649, 22.2], [9.013, 2.334, 19.621], [8.753, 4.451, 16.423], [0.02, 4.145, 22.207], [7.752, 5.752, 15.318], [9.111, 5.899, 21.716], [9.148, 7.65, 23.669], [3.863, 5.894, 21.715], [2.605, 9.401, 23.297], [3.861, 2.401, 21.721], [5.268, 4.142, 22.206], [9.847, 5.499, 17.834], [6.385, 5.892, 21.916], [3.244, 5.482, 15.962], [4.992, 5.878, 14.902], [4.801, 9.722, 17.919], [7.937, 8.84, 18.406], [3.3, 1.985, 16.292], [2.42, 5.255, 14.117], [4.069, 3.493, 15.759], [9.401, 1.108, 14.883], [7.751, 1.245, 15.428], [7.098, 10.128, 19.24], [5.215, 10.003, 14.613], [1.568, 9.918, 17.232], [3.92, 0.285, 15.633], [6.56, 4.014, 18.967], [3.807, 7.273, 13.54], [7.044, 0.54, 16.834], [5.935, 7.541, 12.086], [5.989, 0.717, 18.313], [7.617, 3.002, 15.43], [5.874, 0.081, 11.578], [6.886, 4.856, 17.477], [5.892, 3.941, 14.377], [5.068, 4.322, 19.817], [2.031, 1.874, 15.03], [2.729, 7.436, 15.617]]}, "structure_after_r2SCAN": {"cell_angstrom": [10.5, 10.5, 29.0], "elements": "O O O O Si O Si O O O O O Si O O Si Si Si O Si Si O O O Si O Si O O Si O O O Si O O O O O Si Si O O Si O O O O O Si Si O O O O O O Si Si O Si O O O Si Si O O Si O O Si O Hf Hf O O O O O O O O O O O O Hf O O Hf Hf O O O Hf Hf O O Hf O Hf Hf O Hf Hf Hf Hf O O Hf O Hf O O O O O O O O O O Hf O O O O Hf Hf Hf Hf O O O O Hf O Hf O O Hf O O Ge Ge O O O Ge O Ge O O Ge Ca O O Ge O O O Ca O O O", "tags": "0100111100100001010001101111000100100000111011001000101111110001101011012121122222111221122212221112111211211122221211112111212221121222222121111111111111111111111111", "positions_angstrom": [[7.958, 3.794, 7.627], [6.162, 8.694, 10.033], [5.118, 6.359, 5.327], [9.864, 5.05, 6.076], [3.005, 9.528, 9.626], [0.95, 2.752, 9.85], [3.257, 3.901, 10.996], [4.6, 9.22, 13.096], [9.252, 0.925, 7.779], [0.346, 1.408, 5.646], [6.638, 0.451, 14.238], [6.62, 9.999, 7.641], [1.799, 3.466, 8.59], [5.679, 4.941, 7.416], [5.818, 0.955, 5.468], [10.132, 7.543, 12.14], [1.825, 1.175, 6.323], [5.261, 8.971, 11.488], [1.164, 7.209, 6.534], [4.845, 2.131, 6.019], [5.746, 4.946, 5.783], [6.428, 3.704, 9.671], [6.813, 2.453, 11.896], [1.703, 10.051, 6.329], [1.597, 1.642, 10.886], [0.629, 6.533, 12.887], [7.343, 6.665, 11.582], [7.096, 5.068, 11.917], [5.318, 7.782, 7.657], [0.31, 5.913, 7.108], [3.46, 8.271, 5.982], [2.834, 2.44, 11.573], [8.858, 8.914, 8.808], [5.643, 9.071, 8.59], [3.676, 8.674, 10.87], [2.117, 8.838, 8.407], [7.311, 4.863, 5.318], [4.976, 3.59, 5.267], [1.847, 2.175, 7.611], [2.095, 8.552, 6.809], [9.192, 7.421, 9.358], [10.417, 9.112, 12.492], [7.648, 0.815, 9.82], [9.296, 1.217, 6.149], [8.573, 7.216, 12.485], [3.2, 3.87, 9.352], [4.357, 10.012, 8.908], [9.771, 6.56, 8.134], [7.88, 6.707, 10.032], [6.4, 3.652, 8.1], [5.002, 7.804, 6.057], [8.697, 2.614, 5.573], [10.321, 7.443, 10.526], [8.28, 0.032, 5.6], [10.068, 0.075, 10.206], [8.485, 0.44, 12.233], [2.291, 5.076, 11.528], [8.885, 0.034, 9.077], [7.176, 0.912, 11.382], [0.476, 3.779, 13.019], [6.719, 10.214, 6.004], [3.318, 1.574, 5.745], [5.481, 2.404, 7.529], [0.62, 1.176, 12.17], [9.986, 0.017, 11.827], [8.514, 4.124, 6.131], [2.19, 0.305, 10.194], [6.064, 8.851, 5.379], [6.298, 3.844, 11.231], [4.749, 4.148, 11.599], [1.253, 4.799, 7.84], [1.402, 5.078, 12.933], [6.634, 2.042, 21.884], [6.463, 6.386, 16.3], [8.098, 2.04, 23.277], [8.194, 4.006, 19.885], [7.192, 1.936, 18.853], [1.38, 5.542, 21.888], [1.381, 9.047, 21.884], [1.383, 2.046, 21.894], [9.356, 9.056, 21.687], [4.145, 7.296, 23.643], [2.87, 7.856, 18.704], [5.372, 8.201, 15.362], [0.323, 3.63, 15.752], [6.951, 3.788, 23.706], [4.108, 9.057, 21.688], [0.94, 9.216, 19.021], [2.775, 3.694, 19.635], [4.143, 3.794, 23.654], [5.521, 7.291, 22.178], [8.103, 5.539, 23.276], [4.761, 1.535, 17.788], [1.706, 7.295, 23.696], [9.359, 2.043, 21.695], [5.515, 0.293, 22.176], [3.85, 5.556, 19.296], [2.68, -0.031, 19.683], [4.798, 5.896, 17.517], [0.265, 0.295, 22.179], [5.214, 0.434, 19.995], [1.116, 3.653, 18.204], [4.244, 8.978, 19.676], [6.956, 7.29, 23.702], [9.455, 5.802, 19.636], [3.369, 8.706, 16.758], [8.103, 9.044, 23.273], [3.562, 1.761, 19.53], [9.794, 8.959, 18.034], [10.501, 0.418, 19.934], [2.853, 5.542, 23.273], [6.63, 9.042, 21.888], [2.852, 2.044, 23.282], [9.391, 3.794, 23.65], [10.646, 3.63, 20.011], [1.699, 0.292, 23.706], [2.381, 5.151, 17.67], [5.024, 7.154, 20.057], [7.522, 7.88, 16.897], [8.03, 7.05, 19.357], [9.39, 0.292, 23.652], [9.789, 2.552, 17.81], [2.355, 2.061, 17.678], [0.522, 2.241, 14.383], [6.948, 0.293, 23.702], [0.332, 7.273, 20.009], [4.141, 0.295, 23.65], [1.702, 3.796, 23.708], [0.268, 7.295, 22.175], [9.234, 1.997, 19.596], [8.974, 4.173, 16.412], [0.267, 3.792, 22.182], [7.926, 5.428, 15.285], [9.358, 5.545, 21.691], [9.395, 7.296, 23.644], [4.11, 5.54, 21.69], [2.852, 9.047, 23.272], [4.108, 2.047, 21.696], [5.515, 3.789, 22.182], [10.07, 5.178, 17.826], [6.632, 5.538, 21.891], [3.41, 5.208, 15.939], [5.166, 5.587, 14.873], [5.032, 9.392, 17.891], [8.165, 8.515, 18.369], [3.47, 1.697, 16.276], [2.525, 5.121, 14.08], [4.214, 3.222, 15.738], [9.588, 0.848, 14.794], [7.953, 0.957, 15.393], [7.36, 9.833, 19.186], [5.375, 9.778, 14.604], [1.766, 9.641, 17.221], [4.076, 0.012, 15.637], [6.787, 3.684, 18.932], [4.039, 7.048, 13.576], [7.234, 0.211, 16.769], [5.972, 7.456, 12.026], [6.206, 0.392, 18.273], [7.833, 2.706, 15.451], [5.873, 0.029, 11.584], [7.089, 4.557, 17.454], [6.107, 3.636, 14.434], [5.297, 3.988, 19.785], [2.204, 1.625, 14.987], [2.936, 7.168, 15.63]]}, "run_times": ["melt and quench of 2 cells with the learned potential PET-MAD, 64 runs (166 atoms): 2,285 to 4,811 s each on 4 vCPUs (AMD EPYC, Intel Xeon).", "r²SCAN relaxation, 128 runs (166 atoms): 95 to 694 s each on 16 vCPUs (AMD EPYC, Intel Xeon).", "HSE06 single point, 4 runs (166 atoms): 393 to 558 s each on 16 vCPUs (AMD EPYC)."]}